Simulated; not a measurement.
{"formula": "Pb0.233In0.767Te", "space_group": "Fm-3m", "property": "random alloy", "of": {"alloy": "Pb1-xInxTe", "x": 0.767}, "method": {"name": "r²SCAN+rVV10 on a special quasirandom cell of 60 atoms, at 0 K and without the entropy of mixing", "program": "The DFT code, and icet 4.0 for the arrangement", "known_error": "We have no test on such alloys, and in our tests on eight alloys of two metals, the mixing energy missed the measured or fitted one by 17 meV per atom on average, and by 48 in Cu–Au."}, "notes": ["Pb and In differ by an odd number of valence electrons. The cell has no spin and no defect to compensate that, where a real alloy may trap or compensate its carriers.", "Neither end member was found to have moments, and the cell was calculated without spin.", "The distances are means over each shared site's 6 nearest atoms.", "The formation energy is relative to fcc In, fcc Pb and trigonal Te."], "values": {"mixing_energy_meV_per_atom": 20.2, "interaction_parameter_eV_per_shared_site": 0.226, "formation_energy_eV_per_atom": -0.393, "density_g_per_cm3": 7.13, "volume_Å3_per_atom": 30.73, "volume_above_vegards_law_percent": 0.2, "mean_nearest_neighbour_distances_Å": {"Pb–Te": 3.19, "In–Te": 3.12}}, "structure": {"cell": {"a": 6.265}, "sites": [[{"Pb": 0.233, "In": 0.767}, "4a", 0, 0, 0], ["Te", "4b", 0.5, 0.5, 0.5]], "relaxed_in": "r²SCAN+rVV10", "starting_structure": "one between the relaxed PbTe and InTe, both begun in the structure of PbTe, which is a measured one from the Crystallography Open Database"}, "ground_state": {"method": "r²SCAN+rVV10", "program": "dft", "energy_above_hull_meV_per_atom": 57}, "notes_on_the_results": {"notes": ["The cell has no gap in r²SCAN+rVV10, so HSE06 wasn't run.", "Among measured and predicted phases the hull is of InTe (R3m) and PbTe (Fm-3m), and lies 37 meV per atom below the end members in this structure, from which the mixing energy is taken.", "The mixing energy takes the end members on their usual meshes, and would be 21.8 meV per atom with them on the cell's own k-points. In our tests on small cells of metals, the k-points left errors of up to 4 meV per atom in the mixing energy.", "The structure is the supercell's average, in PbTe's symmetry, and the atoms lie up to 0.15 Å from its sites. A learned potential took the relaxation's first steps, and DFT finished it."]}, "run_times": {"this_property": ["r²SCAN+rVV10 single point, 3 runs (2 atoms): from 5 s (5×5×5 k-mesh, spin-polarised) to 10 s (8×8×8 k-mesh) on 4 vCPUs (Intel Xeon), summing to 20 s.", "r²SCAN+rVV10 relaxation (2 atoms, 5×5×5 k-mesh, 5 steps): 11 s on 4 vCPUs (Intel Xeon).", "r²SCAN+rVV10 single point with band energies, 2 runs (2 atoms, 5×5×5 k-mesh): 6 s (bands at 13 k-points) and 7 s (bands at 47 k-points) on 4 vCPUs (Intel Xeon).", "r²SCAN+rVV10+SOC single point with band energies, 2 runs (2 atoms, 5×5×5 k-mesh): 5 s (with a search for the band edges over many further k-points) and 10 s (bands at 9 k-points) on 4 vCPUs (Intel Xeon).", "The learned potential PET-MAD, first guess at the structure, which DFT may not use (2 atoms): 11 s on 4 vCPUs (AMD EPYC).", "r²SCAN+rVV10 single point, 4 runs (2 atoms): from 5 s (5×5×5 k-mesh, spin-polarised) to 41 s (1,800 k-points) on 4 vCPUs (Intel Xeon), summing to 57 s.", "r²SCAN+rVV10 single point, 2 runs: 13 s (2 atoms, 1,800 k-points) and 5.8 min (60 atoms, 60 k-points) on 16 vCPUs.", "r²SCAN+rVV10 relaxation, 3 runs (2 atoms): from 13 s to 14 s (both of those: 12×12×12 k-mesh, spin-polarised, 5 steps) on 4 vCPUs (Intel Xeon), summing to 40 s.", "r²SCAN+rVV10 relaxation (60 atoms, 3×3×3 k-mesh, 4 steps): 3.4 min on 16 vCPUs (Intel Xeon).", "r²SCAN+rVV10 single point with band energies (2 atoms, 9×9×9 k-mesh, bands at 132 k-points): 7 s on 4 vCPUs (Intel Xeon).", "The learned potential PET-MAD, relaxations of the shaken end members, with the choice of their supercell (60 atoms): 27 s on 4 vCPUs (Intel Xeon).", "icet and the learned potential PET-MAD, search for a special quasirandom structure, and its relaxation to start DFT from (60 atoms): 27 s on 4 vCPUs (Intel Xeon).", "Together these used 2.8 vCPU-hours.", "Of these, the runs added for a random alloy's supercell (methods run: r²SCAN+rVV10, a learned potential) used 2.7 vCPU-hours.", "A calculation may also rest on runs that weren't added for it.", "Its runs, timed or not, include those on its pure end members."]}}